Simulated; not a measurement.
{"material": "amorphous La₇₅Mg₂₅ oxide", "nominal_atomic_percent": {"La": 31.58, "Mg": 10.53, "O": 57.89}, "how_its_cells_were_made": "The learned potential PET-MAD-S 1.6 cooled 6 melts of about 101 atoms (starting temperature 3700 to 3900 K) at 81 to 87 K/ps, with its pressure corrected to DFT's, to 45% of their starting temperature, and then to 300 K in a few ps. VASP, in r²SCAN+rVV10 without spin, then relaxed each glass's atoms and volume at 0 K. Springs kept the hot anions from pairing. So fast a quench leaves more disorder than a real glass has, and the composition may really crystallise or unmix.", "cell": "Number 1 of 6. One cell's values scatter about the glass's.", "atoms_in_the_cell": {"La": 32, "Mg": 11, "O": 59}, "structure": {"method": "A learned potential's quench, last relaxed in r²SCAN+rVV10 by our DFT code.", "cubic_cell_side_angstrom": 11.832, "positions_angstrom": {"La": [[10.69, 2.89, 1.84], [8.49, 3.38, 10.3], [1.82, 9.27, 6.08], [10.55, 9.49, 8.31], [2.86, 7.76, 9.59], [4.85, 10.81, 0.14], [10.63, 3.13, 7.19], [11.14, 9.47, 0.01], [5.52, 3.46, 7.07], [8.6, 11.71, 10.28], [1.84, 8.69, 2.34], [11.04, 6.01, 10.25], [5.18, 5.08, 10.1], [7.37, 7.96, 11.02], [1.74, 3.13, 4.49], [3.36, 0.51, 7.2], [2.05, 4.83, 7.5], [5.64, 2.49, 0.92], [2.32, 2.49, 10.24], [5.13, 1.54, 4.11], [11.25, 11.4, 4.91], [8.11, 4.01, 4.21], [5.0, 9.73, 3.91], [8.15, 0.58, 6.76], [8.45, 11.58, 2.49], [10.02, 7.5, 2.61], [6.0, 9.83, 8.26], [8.2, 6.03, 7.86], [1.92, 0.24, 2.22], [11.03, 6.64, 5.84], [4.79, 5.96, 1.49], [4.86, 7.2, 6.39]], "Mg": [[5.41, 1.38, 9.77], [8.49, 5.33, 0.75], [0.34, 0.63, 8.2], [5.11, 5.11, 4.34], [2.23, 6.53, 4.47], [11.66, 0.64, 11.47], [7.21, 7.56, 3.23], [2.33, 3.3, 1.36], [8.07, 9.34, 5.04], [1.75, 10.64, 10.25], [0.82, 5.92, 2.0]], "O": [[6.85, 2.26, 5.59], [9.36, 9.23, 10.53], [8.79, 7.54, 4.56], [4.21, 11.5, 5.14], [5.81, 3.83, 3.09], [8.34, 10.51, 8.07], [11.21, 11.54, 9.77], [10.04, 4.48, 8.86], [4.3, 2.92, 9.07], [2.68, 6.5, 2.25], [9.89, 0.68, 0.47], [0.38, 6.99, 3.68], [6.32, 5.3, 5.91], [11.75, 7.25, 0.81], [11.24, 9.15, 6.08], [10.59, 0.79, 6.77], [10.12, 4.23, 11.81], [3.19, 8.27, 4.48], [6.52, 7.54, 8.71], [7.19, 9.51, 3.18], [0.92, 2.64, 8.2], [0.76, 8.91, 9.75], [4.11, 5.83, 8.15], [6.94, 1.57, 10.98], [3.6, 10.14, 2.01], [6.33, 9.07, 5.97], [3.76, 4.02, 0.23], [3.71, 8.94, 7.63], [2.1, 0.44, 9.29], [1.06, 10.98, 0.3], [5.67, 0.42, 8.09], [4.18, 1.09, 11.36], [6.91, 4.28, 8.77], [1.49, 5.6, 9.62], [8.97, 2.02, 3.18], [0.94, 4.09, 2.45], [6.65, 10.26, 10.61], [8.6, 6.14, 10.53], [3.25, 2.15, 2.69], [4.85, 7.07, 11.32], [3.48, 9.77, 10.52], [10.2, 9.77, 2.12], [10.28, 7.2, 8.09], [5.47, 6.88, 3.57], [0.36, 4.41, 5.85], [1.25, 11.46, 6.71], [9.44, 4.98, 2.56], [6.75, 4.43, 0.15], [1.24, 10.35, 3.77], [3.36, 5.11, 5.14], [8.83, 1.69, 8.71], [7.83, 7.09, 1.43], [6.09, 0.4, 2.22], [3.63, 2.4, 5.9], [1.04, 2.03, 0.41], [1.53, 6.93, 6.48], [9.32, 4.79, 6.06], [8.83, 11.14, 4.83], [0.39, 1.39, 3.58]]}}, "density": {"method": "The volume that VASP's r²SCAN+rVV10 gave after the learned potential's quench.", "known_error": "It was 4% from the measured density (root mean square) in 45 oxide glasses and dense films.", "g_per_cm3": 5.67}, "thermal_conductivity": {"method": "Calculated by the harmonic theory of Allen and Feldman, in r²SCAN+rVV10 without spin, by our plane-wave PAW DFT code. That relaxed the cell's atoms again at its volume, to 0.003 eV/Å, and found its force constants by perturbation theory, at 500 eV and Γ. They were interpolated to 4×4×4 wavevectors, with the long-ranged forces of the Born charges. A mode's diffusivity sums its couplings to the others by the heat flux, and we gave that sum's delta function a Gaussian's standard deviation of 0.85 meV, which is four spacings of the lower half of the modes. The modes have Bose–Einstein statistics, and the structure is frozen at every temperature. Anharmonicity, the long free paths of sound waves, any electrons' heat and a film's interfaces are left out.", "known_error": "It usually reads low, and it failed its check on films. For about 55 bulk oxide glasses at room temperature, it gave a median 0.8 of the measured value, and 0.65 to 1.1 for eight in ten. About a quarter of those were measured as diffusivities, which we multiplied by our own heat capacities. For 19 oxide and nitride films the median was 0.8 too, but that range was 0.5 to 1.6, and it predicted the changes between one laboratory's films no better than assuming none. In–Zn and In–Ga–Zn oxides read 0.45 to 0.75, and no oxide of Hf or Zr could be checked. Other temperatures are nearly unchecked, and the cold values can be much lower still, as Si₃N₄'s was at 100 K.", "at_300_k_w_per_m_k": 0.743, "along_x_y_and_z_at_300_k_w_per_m_k": [0.733, 0.764, 0.733], "by_temperature_w_per_m_k": {"100 K": 0.417, "150 K": 0.555, "200 K": 0.646, "250 K": 0.704, "300 K": 0.743, "400 K": 0.788, "500 K": 0.811, "600 K": 0.825}}, "dielectric_response": {"method": "Perturbation theory in r²SCAN+rVV10 by our DFT code, on a shifted 2×2×2 mesh, with the ions' part from the harmonic modes at Γ. One soft mode can dominate that part in a cell.", "known_error": "These weren't themselves checked against measurements. In 356 oxide cells both constants were a median 2% above those of a method in VASP, whose static constant erred by about 25% against measured oxides. That one was 1.6 to 1.8 times too high for five of nine films with much La or Zr, and only 0.4 to 0.6 of the four highest measured constants, those of Nb₂O₅, SrTa₂O₆, LaLuO₃ and a bismuth borate.", "electronic_dielectric_constant": 4.07, "static_dielectric_constant": 24.1, "mean_born_charges_e": {"La": 4.01, "Mg": 1.94, "O": -2.54}}, "run_times": ["r²SCAN+rVV10 relaxation, perturbation theory with a field and Allen–Feldman sums in our DFT code (102 atoms): 729 s on 16 vCPUs (AMD EPYC)."]}